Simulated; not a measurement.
{"formula": "Ba2BiIrO6", "space_group": "Fm-3m", "property": "band gap", "method": {"name": "HSE06, without phonons or spin–orbit coupling", "program": "dft", "known_error": "In our one test on a magnet of a 4d or 5d metal HSE06's gap was about 2 eV wider than the measured one, and in 44 magnetic insulators of 3d metals it missed by 0.7 eV on average."}, "notes": ["The least direct gap is taken within one spin.", "Spin–orbit coupling, which is left out, may narrow or close this gap.", "In our tests on 266 insulators with bismuth, it took 0.45 eV off the gap in the median, and up to 1.7.", "HSE06's band edges were sought on its k-mesh, at points where the ground state's bands lie at or near their edges, and where its own levels pointed to a narrower gap. So a place that symmetry doesn't fix is usually taken from those bands, and is only rough.", "HSE06 with spin–orbit coupling isn't set up here for magnets.", "Coordinates of k are in the reciprocal axes of the conventional cell.", "The remaining notes are on the crystal's structure and ground state.", "Without a U, r²SCAN can turn an insulating oxide or halide with moments into a metal.", "The magnetic orders were compared without spin–orbit coupling, which is strong on Ir, and can change which is lowest.", "r²SCAN can give a metal moments that are too large, or that the real one lacks, and can choose the wrong order."], "caution": "Some of these results are doubtful; see the notes after them.", "structure": {"cell": {"a": 8.498}, "sites": [["Ba", "8c", 0.25, 0.25, 0.25], ["Bi", "4a", 0, 0, 0], ["Ir", "4b", 0.5, 0.5, 0.5], ["O", "24e", 0.2683, 0, 0]], "relaxed_in": "r²SCAN", "starting_structure": "a calculated one from the Materials Project"}, "values": {"band_gap_eV": 1.13, "gap_type": "indirect", "valence_top_at": "L", "conduction_bottom_at": "near k = (0.4, 0.4, 0.4)", "least_direct_gap_eV": 1.26, "least_direct_gap_at": "near k = (0.4, 0.4, 0.4)", "band_gap_with_spin_orbit_eV": null}, "ground_state": {"method": "r²SCAN", "program": "dft", "energy_above_hull_meV_per_atom": 26, "band_gap_eV": 0.0, "band_gap_with_spin_orbit_eV": 0.0, "magnetic_order": "ferromagnetic"}, "notes_on_the_results": {"notes": ["Both edges belong to the minority spin.", "HSE06's state is the lower of two that were found with the d or f orbitals filled differently, by 30 meV per atom.", "HSE06 can hold up moments and open a false gap in a compound of a 4d or 5d metal that is really a metal, as many ruthenates and molybdates are.", "The structure was relaxed as a metal's, since r²SCAN leaves it no gap.", "The remaining notes are on the crystal's structure and ground state.", "Another structure of this formula, one from the Materials Project in space group P-1, lies 5 meV per atom below the crystal.", "The Ir ions lie on a symmetry axis and, by a rough count from the net moment, may have their d level partly filled. Uniform strains that split it led to no clearly lower state, but no run started from a Jahn–Teller distortion that alternates from ion to ion. So r²SCAN could have missed a gap that needs such a distortion, or an order of the orbitals or charges.", "Spin–orbit coupling takes the ground state's density of states at the Fermi level from 0.41 to 0.18 per eV per atom."]}, "run_times": {"this_property": ["HSE06 single point with band energies, 2 runs (10 atoms, 5×5×5 k-mesh, bands at 6 k-points, spin-polarised): 2.6 to 4.0 min each on 16 vCPUs (AMD EPYC).", "PBEsol+U single point, 3 runs (10 atoms, 16 k-points, spin-polarised): 4 to 6 s each on 4 vCPUs (AMD EPYC), summing to 15 s.", "PBEsol+U search for the lowest filling of the orbitals (10 atoms, 16 k-points, spin-polarised, light settings): 35 s on 4 vCPUs (AMD EPYC).", "PBEsol+U single point (10 atoms, 16 k-points, spin-polarised): 7 s on 4 vCPUs (AMD EPYC).", "Together these used 1.8 vCPU-hours."]}}